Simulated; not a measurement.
{"formula": "CaSn2O5", "space_group": "Cmcm", "property": "Bader charges", "method": {"name": "r²SCAN, with Bader's analysis of the density", "program": "our DFT code", "known_error": "In our tests on over 100 crystals, our DFT code's and VASP's mean charges of an element differed by 0.01 e in the median, and by about 0.3 e at most, in perchlorates, where our DFT code's match a calculation with all the electrons."}, "notes": ["A Bader charge is not an oxidation state: in a salt it's usually smaller, and in an alloy it also counts how the atoms share the space.", "Our own script averages the atoms' charges, and gives any maximum of the density on a bond between two like atoms of a non-metal or metalloid to those atoms.", "The values leave out spin–orbit coupling.", "The remaining notes are on the crystal's structure and ground state.", "The gap of an oxide of Zn, Cd, In or tetravalent Sn in r²SCAN is often half the real one."], "values": {"mean_charges_e": {"Ca": 1.59, "Sn": 2.55, "O": -1.34}, "mean_basin_volumes_Å3": {"Ca": 11.9, "Sn": 10.9, "O": 15.9}}, "structure": {"cell": {"a": 3.946, "b": 10.77, "c": 10.73}, "sites": [["Ca", "4c", 0, 0.1931, 0.25], ["Sn", "8f", 0, 0.1321, 0.5629], ["O", "4c", 0, 0.8034, 0.25], ["O", "8f", 0, 0.0475, 0.1088], ["O", "8f", 0, 0.3068, 0.0524]], "relaxed_in": "r²SCAN", "starting_structure": "a calculated one from the Alexandria database"}, "ground_state": {"method": "r²SCAN", "program": "our DFT code", "energy_above_hull_meV_per_atom": 98, "magnetic_order": "none"}, "notes_on_the_results": {"notes": ["The remaining notes are on the crystal's structure and ground state.", "Another structure of this formula, one built by analogy in space group P-1, lies 29 meV per atom below the crystal."]}, "run_times": {"this_property": ["Our DFT code, r²SCAN single point with Bader charges (16 atoms, 180 k-points): 23 s on 4 vCPUs (AMD EPYC)."]}}